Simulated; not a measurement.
{"formula": "Na2AgRhF8", "space_group": "Cmmm", "property": "band gap", "method": {"name": "HSE06, without phonons or spin–orbit coupling", "program": "dft", "known_error": "In our one test on a magnet of a 4d or 5d metal HSE06's gap was about 2 eV wider than the measured one, and in 44 magnetic insulators of 3d metals it missed by 0.7 eV on average."}, "notes": ["Whether the gap is direct is judged in the zone of the magnetic cell, which is twice as large as the crystal's primitive cell and folds its bands.", "An atomic sphere holds only a third to three quarters of a 4d or 5d ion's spin.", "The remaining notes are on the crystal's structure and ground state.", "r²SCAN can choose the wrong magnetic order, or give one to a crystal that really has none."], "caution": "The crystal's structure or ground state is in some doubt; see the notes after the results.", "structure": {"cell": {"a": 6.82, "b": 7.12, "c": 6.929}, "sites": [["Na", "4k", 0, 0, 0.2483], ["Ag", "2b", 0.5, 0, 0], ["Rh", "2c", 0.5, 0, 0.5], ["F", "4g", 0.2058, 0, 0], ["F", "4h", 0.2221, 0, 0.5], ["F", "8n", 0, 0.3188, 0.2935]], "relaxed_in": "r²SCAN", "starting_structure": "a calculated one from the Alexandria database"}, "values": {"band_gap_eV": 2.05, "gap_type": "direct", "least_direct_gap_eV": 2.05, "sizes_of_the_largest_moments_within_atomic_spheres_μB": {"Rh": 0.62, "Ag": 0.57, "F": 0.11}}, "ground_state": {"method": "r²SCAN", "program": "dft", "energy_above_hull_meV_per_atom": 19, "band_gap_eV": 0.27, "magnetic_order": "antiferromagnetic"}, "notes_on_the_results": {"notes": ["The remaining notes are on the crystal's structure and ground state.", "The ground state leaves out spin–orbit coupling, which is strong on Rh, and can change or remove the moments, and with them the order and any gap."]}, "run_times": {"this_property": ["HSE06 single point with band energies, 2 runs (24 atoms, 30 k-points, bands at 7 k-points, spin-polarised): 13 to 15 min each on 16 vCPUs (Intel Xeon)."]}}